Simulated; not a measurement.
{"formula": "ZnS", "space_group": "F-43m", "property": "sound speeds, the Debye temperature, and rough estimates of the thermal conductivity", "method": {"name": "Christoffel's equation for sound, starting from the crystal as relaxed in LDA", "program": "dft", "run_in": "LDA", "by_quantity": ["Debye temperature, longitudinal speed of sound, transverse speed of sound: LDA, from the elastic constants"], "in_general": "The elastic constants, from strained cells in the ground state's own method, give the speeds and the Debye temperature. Cahill's model gives the conductivity of a glass, and Slack's formula a rough one for the crystal, with no scattering calculated and the anharmonicity guessed from Poisson's ratio. In our test on 51 measured crystals, with r²SCAN's elastic constants, Slack's was typically off by a factor of 2.6, either way. The ground state's own program gives the stresses. Our own scripts fit the elastic constants to them, and apply the published formulas."}, "values": {"longitudinal_sound_speed_of_a_polycrystal_in_km/s": 5.59, "shear_sound_speed_of_a_polycrystal_in_km/s": 2.93, "Debye_mean_of_the_sound_speeds_in_km/s": 3.24, "highest_sound_speed_in_any_direction_in_km/s": 5.98, "lowest_sound_speed_in_any_direction_in_km/s": 2.28, "acoustic_impedance_of_a_polycrystal_in_MRayl": 24.4, "Debye_temperature_from_the_elastic_constants_in_K": 364, "least_lattice_thermal_conductivity_at_300_K_by_Cahill's_model_in_W/(m_K)": 0.81, "lattice_thermal_conductivity_at_300_K_by_Slack's_formula_in_W/(m_K)": 11.8}, "structure": {"cell": {"a": 5.297}, "sites": [["Zn", "4a", 0, 0, 0], ["S", "4c", 0.25, 0.25, 0.25]], "relaxed_in": "LDA", "starting_structure": "a measured one from the Crystallography Open Database"}, "notes_on_the_results": {"notes": ["Sound, from the elastic constants by the DFT code's LDA: in a polycrystal 5.59 km/s lengthwise and 2.93 in shear, from a bulk modulus of 86.4 GPa, a shear modulus of 37.3 GPa and a density of 4.36 g/cm³. Its acoustic impedance is 24.4 MRayl.", "The three waves' speeds in km/s are 5.18, 3.46 and 3.46 along a. Over all directions they range from 2.28 to 5.98.", "Debye temperature: 364 K, from a mean speed of 3.24 km/s, which is over the single crystal's directions and weights the slowest waves most.", "Cahill's model gives 0.81 W/(m K) at 300 K for the conductivity that its lattice would have as a glass, which is roughly the least that it could have.", "Slack's formula gives 12 W/(m K) at 300 K, for 2 atoms in the primitive cell and a Grüneisen parameter of 1.85, which is only guessed from Poisson's ratio, 0.31. No scattering of phonons was calculated."]}, "run_times": {"this_calculation": ["LDA relaxation in a fixed cell for the elastic constants, 2 runs (2 atoms, 8×8×8 k-mesh, 3 steps): 10 to 12 s each on 4 vCPUs (Intel Xeon)."]}}